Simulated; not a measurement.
{"formula": "NaCuPO4", "space_group": "P2_1/c", "property": "electric field gradients and quadrupole couplings", "method": {"name": "r²SCAN+U (U = 3 eV on Cu)", "program": "dft", "known_error": "In our tests on 74 crystals, none a known magnet or with a U, 83 quadrupole couplings lay typically 10% from the measured ones, but small ones can be far off, and in four salts with nearly degenerate d orbitals Fe's Mössbauer splittings were mostly 1.6 to 3 times too large."}, "notes": ["The gradients are for atoms at rest. Vzz is the tensor's principal value of largest size. A coupling is the size of eQVzz/h, for the isotope's tabulated quadrupole moment Q (Stone, IAEA, INDC(NDS)-0833, 2021). A site's number counts its element's sites in the structure's order.", "The gradients are those of the magnetic state, whose order, uneven filling of the orbitals or slight distortion can give a site a gradient or an asymmetry that the structure's symmetry forbids. Where it makes a site's atoms differ, the largest is given. An NQR line leaves out the hyperfine field of that order, which would split it.", "The remaining notes are on the crystal's structure and ground state.", "In our tests on ten oxides and oxychlorides of divalent Cu, the gap in r²SCAN with a U missed measured ones by 0.4 eV on average, and was from 1.0 too narrow to 0.4 too wide.", "r²SCAN+U can choose the wrong magnetic order, or give one to a crystal that really has none."], "caution": "The crystal's structure or ground state is in some doubt; see the notes after the results.", "values": {"sites": {"Na": {"Vzz_1e21_V_per_m2": 0.96, "asymmetry": 0.22, "isotope": "23Na", "quadrupole_coupling_size_MHz": 2.42, "highest_NQR_line_MHz": 1.22}, "Cu1": {"Vzz_1e21_V_per_m2": -20.6, "asymmetry": 0.11, "Vzz_axis": "at 86° to its shortest bond (to O)", "isotope": "63Cu", "quadrupole_coupling_size_MHz": 110, "highest_NQR_line_MHz": 55.0}, "Cu2": {"Vzz_1e21_V_per_m2": -12.1, "asymmetry": 0.06, "Vzz_axis": "at 84° to its shortest bond (to O)", "isotope": "63Cu", "quadrupole_coupling_size_MHz": 64.5, "highest_NQR_line_MHz": 32.2}, "P": {"Vzz_1e21_V_per_m2": -1.19, "asymmetry": 0.47}, "O1": {"Vzz_1e21_V_per_m2": 9.96, "asymmetry": 0.32, "isotope": "17O", "quadrupole_coupling_size_MHz": 6.16, "highest_NQR_line_MHz": 1.81}, "O2": {"Vzz_1e21_V_per_m2": 10.6, "asymmetry": 0.25, "isotope": "17O", "quadrupole_coupling_size_MHz": 6.54, "highest_NQR_line_MHz": 1.94}, "O3": {"Vzz_1e21_V_per_m2": 9.4, "asymmetry": 0.49, "isotope": "17O", "quadrupole_coupling_size_MHz": 5.82, "highest_NQR_line_MHz": 1.67}, "O4": {"Vzz_1e21_V_per_m2": 9.61, "asymmetry": 0.4, "isotope": "17O", "quadrupole_coupling_size_MHz": 5.95, "highest_NQR_line_MHz": 1.73}}}, "structure": {"cell": {"a": 5.009, "b": 8.866, "c": 8.001, "beta": 120.66}, "sites": [["Na", "4e", 0.1561, 0.1432, 0.6983], ["Cu", "2a", 0, 0, 0], ["Cu", "2d", 0.5, 0, 0.5], ["P", "4e", 0.3453, 0.6766, 0.2994], ["O", "4e", 0.0711, 0.6241, 0.3204], ["O", "4e", 0.2891, 0.6071, 0.1071], ["O", "4e", 0.34, 0.648, 0.7824], ["O", "4e", 0.3344, 0.1343, 0.0305]], "relaxed_in": "r²SCAN+U (U = 3 eV on Cu)", "starting_structure": "a measured one from the Crystallography Open Database"}, "ground_state": {"method": "r²SCAN+U", "program": "dft", "energy_above_hull_meV_per_atom": 0, "magnetic_order": "antiferromagnetic"}, "notes_on_the_results": {"notes": ["By Löwdin's projections, Cu1's d orbitals hold 9.21 electrons, and dxy + dx²−y² − (dxz + dyz)/2 − dz² is −0.73, with z along the axis of Vzz; Cu2's d orbitals hold 9.25 electrons, and dxy + dx²−y² − (dxz + dyz)/2 − dz² is −0.67, with z along the axis of Vzz. These counts move charge from anions to cations, so they compare only between sites with like neighbours, and to about 0.03 electron. A positive imbalance makes Vzz more positive, but uneven p orbitals, which aren't counted, often outweigh it.", "The remaining notes are on the crystal's structure and ground state.", "The electrons with a U may settle in several states, and this is the lowest that a search found in this cell."]}, "run_times": {"this_property": ["r²SCAN+U single point with electric field gradients (28 atoms, 120 k-points, spin-polarised): 69 s on 16 vCPUs (AMD EPYC).", "r²SCAN+U single point (28 atoms, 120 k-points, spin-polarised): 75 s on 16 vCPUs (AMD EPYC).", "Together these used 38 vCPU-minutes."]}}